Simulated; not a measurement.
{"formula": "Ba2In3Ga4Ge", "space_group": "P-4m2", "property": "relaxed structure and formation energy", "method": {"name": "r²SCAN", "program": "dft", "known_error": "On alloys and other crystals with few anions or none in our tests, it missed measured formation enthalpies by 0.05 eV per atom and volumes by 1.5% on average. Its competing phases and elements may have used any of our builds. Put on one zero, their energies agreed within 0.13 meV per atom in nine of ten, but about one magnetic run in fifty ended in another state."}, "notes": ["A learned potential took the relaxation's first steps, and DFT finished it. No distortion of lower symmetry was looked for, except any that an order of spins or orbitals brings, so the crystal may be unstable against one.", "The hull is built from a list of measured and predicted phases of these elements, in the same method. Most of those were relaxed by a learned potential and then loosely by DFT, which in a few left the potential's cell as it was.", "The states at the Fermi level are averaged over about 0.1 eV.", "A label such as In1 counts that element's sites, in the structure's order.", "Our list of phases has no other structure of this formula, so none was compared."], "structure": {"cell": {"a": 4.816, "c": 11.041}, "sites": [["Ba", "2g", 0, 0.5, 0.2484], ["In", "1a", 0, 0, 0], ["In", "2g", 0, 0.5, 0.6291], ["Ga", "1c", 0.5, 0.5, 0.5], ["Ga", "1d", 0, 0, 0.5], ["Ga", "2g", 0, 0.5, 0.8761], ["Ge", "1b", 0.5, 0.5, 0]], "relaxed_in": "r²SCAN", "before_relaxation": {"source": "a calculated one from the Alexandria database", "space_group": "P-4m2", "cell": {"a": 4.902, "c": 11.054}, "sites": [["Ba", "2g", 0, 0.5, 0.2477], ["In", "1a", 0, 0, 0], ["In", "2g", 0, 0.5, 0.6292], ["Ga", "1c", 0.5, 0.5, 0.5], ["Ga", "1d", 0, 0, 0.5], ["Ga", "2g", 0, 0.5, 0.8789], ["Ge", "1b", 0.5, 0.5, 0]]}}, "values": {"formation_energy_eV_per_atom": -0.451, "energy_above_hull_meV_per_atom": 55, "cohesive_energy_eV_per_atom": 3.1, "band_gap_eV": 0.0, "states_at_fermi_level_per_eV_per_atom": 0.27, "unenhanced_sommerfeld_coefficient_mJ_per_K2_per_mol_of_atoms": 0.65, "density_g_per_cm3": 6.3, "volume_Å3_per_atom": 25.6, "magnetic_order": "none", "dimensions_of_bonding": 3, "is_polar": false, "nearest_neighbours_Å": {"In–Ga": 2.73, "Ga–Ge": 2.77, "Ba–In": 3.65}, "neighbours": {"Ba": "6 In (2 at 3.65 and 4 at 3.66 Å), 2 Ge at 3.65 Å and 8 Ga (4 at 3.67 and 4 at 3.68 Å)", "In1": "4 Ga at 2.77 Å, 4 Ge at 3.41 Å and 4 Ba at 3.65 Å", "In2": "5 Ga (1 at 2.73 and 4 at 2.80 Å) and 4 Ba at 3.66 Å", "Ga1 and Ga2": "4 In at 2.80 Å, 4 Ga at 3.41 Å and 4 Ba at 3.68 Å", "Ga3": "3 In (1 at 2.73 and 2 at 2.77 Å), 2 Ge at 2.77 Å and 4 Ba at 3.67 Å", "Ge": "4 Ga at 2.77 Å, 4 In at 3.41 Å and 4 Ba at 3.65 Å [distorted cuboctahedron]"}, "lowest_mixture_of_other_formulas": [{"formula": "BaGa4", "space_group": "I4/mmm", "share_of_atoms": 0.375, "formation_energy_eV_per_atom": -0.509, "structure_is_from": "the Materials Project"}, {"formula": "BaIn4", "space_group": "I4/mmm", "share_of_atoms": 0.375, "formation_energy_eV_per_atom": -0.513, "structure_is_from": "the Materials Project"}, {"formula": "BaGa2Ge2", "space_group": "Pnma", "share_of_atoms": 0.25, "formation_energy_eV_per_atom": -0.49, "structure_is_by_analogy": true}], "energy_above_that_mixture_meV_per_atom": 55}, "notes_on_the_results": {"notes": ["The formation energy is relative to bcc Ba, tetragonal In, α-Ga and diamond Ge.", "No moments survive from a start with parallel spins."]}, "run_times": {"relaxation_and_ground_state": ["The learned potential PET-MAD, first guess at the structure, which DFT may not use (10 atoms): 10 s on 4 vCPUs (AMD EPYC).", "r²SCAN single point, 4 runs (10 atoms): from 10 s (128 k-points, light settings) to 17 s (128 k-points, spin-polarised, light settings) on 4 vCPUs (AMD EPYC), summing to 60 s.", "r²SCAN relaxation (10 atoms, 144 k-points, 4 steps): 22 s on 4 vCPUs (AMD EPYC).", "r²SCAN single point with band energies (10 atoms, 192 k-points, bands at 101 k-points): 16 s on 16 vCPUs (AMD EPYC).", "Together these used 10 vCPU-minutes."]}}